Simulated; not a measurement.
{"formula": "C24H20N4", "space_group": "I-42m", "property": "electric field gradients and quadrupole couplings", "method": {"name": "r²SCAN+rVV10", "program": "dft", "known_error": "In our tests on 74 crystals, 83 quadrupole couplings of various elements lay typically 10% from the measured ones, and within 25% four times in five, though small ones can be far off."}, "notes": ["The gradients are for atoms at rest. Vzz is the tensor's principal value of largest size. A coupling is the size of eQVzz/h, for the isotope's tabulated quadrupole moment Q (Stone, IAEA, INDC(NDS)-0833, 2021). A site's number counts its element's sites in the structure's order.", "Our tests had no ²H, and no ¹⁴N in a molecule. Where water or a CH₃, NH₃ or NH₄ group turns, a measured coupling is an average, and can be far smaller.", "The remaining notes are on the crystal's structure and ground state.", "In a crystal of molecules, the gap in r²SCAN+rVV10 was typically 35 to 45% narrower than by G₀W₀ in our tests."], "caution": "Some of these results are doubtful; see the notes after them.", "structure": {"cell": {"a": 7.122, "c": 17.276}, "sites": [["C", "8f", 0.2462, 0, 0], ["C", "8i", 0.0699, 0.0699, 0.3963], ["C", "8i", 0.0707, 0.0707, 0.1159], ["C", "8i", 0.071, 0.071, 0.2561], ["C", "8i", 0.1391, 0.1391, 0.3278], ["C", "8i", 0.1393, 0.1393, 0.1846], ["H", "8i", 0.1223, 0.1223, 0.4511], ["H", "8i", 0.2469, 0.2469, 0.1835], ["H", "8i", 0.2469, 0.2469, 0.3273], ["H", "16j", 0.0722, 0.336, 0.9582], ["N", "8i", 0.1408, 0.1408, 0.0439]], "relaxed_in": "r²SCAN+rVV10", "starting_structure": "a measured one from the Crystallography Open Database"}, "values": {"sites": {"C1": {"Vzz_1e21_V_per_m2": -2.61, "asymmetry": 0.87}, "C2": {"Vzz_1e21_V_per_m2": 2.91, "asymmetry": 0.2}, "C3": {"Vzz_1e21_V_per_m2": -2.54, "asymmetry": 0.34}, "C4": {"Vzz_1e21_V_per_m2": 2.83, "asymmetry": 0.09}, "C5": {"Vzz_1e21_V_per_m2": 2.87, "asymmetry": 0.26}, "C6": {"Vzz_1e21_V_per_m2": 2.85, "asymmetry": 0.15}, "H1": {"Vzz_1e21_V_per_m2": 2.85, "asymmetry": 0.07, "isotope": "2H", "quadrupole_coupling_size_MHz": 0.197, "highest_NQR_line_MHz": 0.151}, "H2": {"Vzz_1e21_V_per_m2": 2.85, "asymmetry": 0.06, "isotope": "2H", "quadrupole_coupling_size_MHz": 0.197, "highest_NQR_line_MHz": 0.151}, "H3": {"Vzz_1e21_V_per_m2": 2.85, "asymmetry": 0.07, "isotope": "2H", "quadrupole_coupling_size_MHz": 0.197, "highest_NQR_line_MHz": 0.151}, "H4": {"Vzz_1e21_V_per_m2": 2.67, "asymmetry": 0.04, "isotope": "2H", "quadrupole_coupling_size_MHz": 0.184, "highest_NQR_line_MHz": 0.14}, "N": {"Vzz_1e21_V_per_m2": -12.1, "asymmetry": 0.03, "Vzz_axis": "at 76° to its shortest bond (to C)", "isotope": "14N", "quadrupole_coupling_size_MHz": 5.99, "highest_NQR_line_MHz": 4.53}}}, "ground_state": {"method": "r²SCAN+rVV10", "program": "dft", "energy_above_hull_meV_per_atom": 202, "magnetic_order": "none"}, "notes_on_the_results": {"notes": ["Among the atoms of N, Vzz lies along 4 different directions.", "By Löwdin's projections, N's p orbital along the axis of Vzz holds 1.73 electrons, and the two across it 1.13 each on average. These counts move charge from anions to cations, so they compare only between sites with like neighbours, and to about 0.03 electron. In our tests such counts followed large changes of a gradient, but not always those of about 10%.", "Where the asymmetry is near 1, Vzz's sign and axis say little."]}, "run_times": {"this_property": ["r²SCAN+rVV10 single point with electric field gradients (48 atoms, 147 k-points): 14 s on 16 vCPUs (AMD EPYC).", "r²SCAN+rVV10 single point (48 atoms, 147 k-points): 18 s on 16 vCPUs (AMD EPYC).", "Together these used 8.5 vCPU-minutes."]}}